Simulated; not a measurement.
{"series": "Ce on Hf's site in different crystals", "what_changes": "the host, in order of its band gap", "about": "These values are gathered from the members' own records, and the series may have further members that aren't given here. A pair of members is compared in the methods that have both. The methods disagree on it if two put it in opposite orders, each by more than any stated margin, and it's otherwise too close to tell if one is within that margin. Signs are counted likewise. A percentage is null where the mean size is within the margin. Agreement between methods doesn't show that they're right.", "quantities": [{"quantity": "the acceptor level, at which it turns negative, in eV above the valence-band top", "methods_and_checks": ["Each member is one guest atom in a supercell at one k-point, corrected for the cell's size, and usually by a larger cell in r²SCAN, which in narrow gaps has four. With VASP its structures were searched for in PBEsol and relaxed in r²SCAN, with rVV10 where that is named. The hybrids HSE06 and DD-RSH-CAM, in our DFT code, start mainly from those and from each other's, and r²SCAN's levels are set against HSE06's band edges, so the three aren't independent. Spin–orbit coupling is left out. Where an element has several sites, members may be on different ones. A value that isn't settled is left out, and the members' own records have further doubts. On 104 measured levels r²SCAN was 14% of the gap off on average, which passed our mark. It missed on 3d metals on a site and in Ge. On 105 measured levels HSE06 was 13% of the gap off on average, which passed our mark. It missed on 3d metals on a site, on interstitials and in Ge. On 98 measured levels DD-RSH-CAM was 16% of the gap off on average, which passed our mark. It missed on 3d metals on a site, on interstitials, in Ge, on single acceptors, on interstitial hydrogen and on 3d metals. The tests of the method as it's run here weren't blind: the calculation, and our rules for which values count, were refined after results on those cases had been seen, though nothing was fitted to them. In earlier blind tests against measurement, all three passed our mark on hydrogen and missed it on single donors, and r²SCAN passed it on 3d metals and missed it on single acceptors. A level in the gap is never negative, so the tally of signs says nothing here."], "members": [{"member": "HfS2 (P-3m1)", "r²SCAN+rVV10": 1.52, "HSE06": 1.26, "DD-RSH-CAM": 1.33}, {"member": "HfZrO4 (Cmmm)", "r²SCAN": 3.55, "HSE06": 3.35, "DD-RSH-CAM": 4.16}, {"member": "HfZrO4 (P-1)", "r²SCAN": 3.74, "HSE06": 3.58, "DD-RSH-CAM": 4.39}, {"member": "HfZrO4 (P2_1)", "r²SCAN": 3.7, "HSE06": 3.47, "DD-RSH-CAM": 4.21}, {"member": "HfO2 (P2_1/c)", "r²SCAN": 3.74, "HSE06": 3.63, "DD-RSH-CAM": 4.47}, {"member": "HfO2 (Pca2_1)", "r²SCAN": 3.69, "HSE06": 3.54, "DD-RSH-CAM": 4.32}, {"member": "HfSiO4 (I4_1/amd)", "r²SCAN": 4.1, "HSE06": 3.89, "DD-RSH-CAM": 4.98}], "agreement": {"margin": 0.05, "all methods": {"on_each_member's_sign": {"agree": 7, "disagree": 0}, "on_each_pair's_order": {"agree": 14, "disagree": 0, "too_close_to_tell": 7}}, "DD-RSH-CAM against HSE06": {"on_each_member's_sign": {"agree": 7, "disagree": 0}, "on_each_pair's_order": {"agree": 18, "disagree": 0, "too_close_to_tell": 3}, "mean_difference": 0.734, "mean_absolute_difference_as_percent_of_the_mean_size": 22.6, "mean_absolute_difference_in_changes_between_members_as_percent_of_their_mean_size": 38.4}, "r²SCAN against HSE06": {"on_each_member's_sign": {"agree": 6, "disagree": 0}, "on_each_pair's_order": {"agree": 9, "disagree": 0, "too_close_to_tell": 6}, "mean_difference": 0.177, "mean_absolute_difference_as_percent_of_the_mean_size": 4.9, "mean_absolute_difference_in_changes_between_members_as_percent_of_their_mean_size": 25.5}}}, {"quantity": "formation energy from the elements at 0 K, with the Fermi level in mid-gap, in eV", "methods_and_checks": ["The guest comes from its element at 0 K, and any atom that it replaces returns to its own, so no compound limits their chemical potentials. The Fermi level is in the middle of HSE06's gap, and each method has its own lowest charge there. The elements have r²SCAN's structures and magnetic orders in each method, but for weak moments and moves worth under 0.05 eV, and any change that r²SCAN found in a larger supercell is added in each. Unless it's noted otherwise, the r²SCAN and rev-vdW-DF2 values are VASP's, shifted by our DFT code's difference from it on single points in r²SCAN. The HSE06 value comes from the same code and supercells as its levels, with no dispersion forces. The rev-vdW-DF2 value comes from single points in VASP on r²SCAN's structures and spins, at each charge within 0.5 eV of the lowest in r²SCAN. HSE06's and rev-vdW-DF2's formation energies haven't been checked against measurements."], "members": [{"member": "HfS2 (P-3m1)", "note": "HSE06's value rests on elemental Ce and Hf, and a hybrid is poorly suited to a metal with partly filled d bands.", "r²SCAN+rVV10": 0.11, "HSE06": -0.15, "rev-vdW-DF2": 0.02}, {"member": "HfZrO4 (Cmmm)", "note": "HSE06's value rests on elemental Ce and Hf, and a hybrid is poorly suited to a metal with partly filled d bands.", "r²SCAN": 0.98, "HSE06": 0.42, "rev-vdW-DF2": 0.96}, {"member": "HfZrO4 (P-1)", "note": "HSE06's value rests on elemental Ce and Hf, and a hybrid is poorly suited to a metal with partly filled d bands.", "r²SCAN": 1.12, "HSE06": 0.53, "rev-vdW-DF2": 1.09}, {"member": "HfZrO4 (P2_1)", "r²SCAN": 0.89, "rev-vdW-DF2": 0.87}, {"member": "HfO2 (P2_1/c)", "note": "HSE06's value rests on elemental Ce and Hf, and a hybrid is poorly suited to a metal with partly filled d bands.", "r²SCAN": 1.19, "HSE06": 0.64, "rev-vdW-DF2": 1.2}, {"member": "HfO2 (Pca2_1)", "note": "HSE06's value rests on elemental Ce and Hf, and a hybrid is poorly suited to a metal with partly filled d bands.", "r²SCAN": 0.95, "HSE06": 0.42, "rev-vdW-DF2": 0.96}, {"member": "HfSiO4 (I4_1/amd)", "note": "HSE06's value rests on elemental Ce and Hf, and a hybrid is poorly suited to a metal with partly filled d bands.", "r²SCAN": 1.18, "HSE06": 0.55, "rev-vdW-DF2": 1.33}], "agreement": {"margin": 0.1, "all methods": {"on_each_member's_sign": {"agree": 6, "disagree": 1}, "on_each_pair's_order": {"agree": 14, "disagree": 0, "too_close_to_tell": 6}}, "HSE06 against rev-vdW-DF2": {"on_each_member's_sign": {"agree": 5, "disagree": 0, "too_close_to_tell": 1}, "on_each_pair's_order": {"agree": 12, "disagree": 0, "too_close_to_tell": 3}, "mean_difference": -0.525, "mean_absolute_difference_as_percent_of_the_mean_size": 56.7, "mean_absolute_difference_in_changes_between_members_as_percent_of_their_mean_size": 42.3}, "r²SCAN against rev-vdW-DF2": {"on_each_member's_sign": {"agree": 6, "disagree": 0}, "on_each_pair's_order": {"agree": 9, "disagree": 0, "too_close_to_tell": 6}, "mean_difference": -0.0167, "mean_absolute_difference_as_percent_of_the_mean_size": 3.7, "mean_absolute_difference_in_changes_between_members_as_percent_of_their_mean_size": 32.4}}}]}